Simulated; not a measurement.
{"formula": "Ba5Ag", "space_group": "P4/mmm", "property": "magnetic moments under pressure", "method": {"name": "r²SCAN, from cells of slightly less and more volume with the shape and atoms relaxed, at 0 K", "program": "dft", "known_error": "In our tests of r²SCAN on three strongly magnetic metals, the net moment's fall with pressure was within 12% of the measured one in two of them, but three times too small in YFe₂, and in 29 crystals whose d ln m/d ln V was 1 or more, another meta-GGA found no magnetic order in half, and typically differed by a factor of two in the rest."}, "caution": "Some of these results are doubtful; see the notes after them.", "structure": {"cell": {"a": 4.247, "c": 18.25}, "sites": [["Ba", "1a", 0, 0, 0], ["Ba", "2g", 0, 0, 0.3946], ["Ba", "2h", 0.5, 0.5, 0.1948], ["Ag", "1d", 0.5, 0.5, 0.5]], "relaxed_in": "r²SCAN", "starting_structure": "a calculated one from the Alexandria database"}, "values": {"hydrostatic_bulk_modulus_GPa": 11.0}, "ground_state": {"method": "r²SCAN", "program": "dft", "energy_above_hull_meV_per_atom": 10, "magnetic_order": "antiferromagnetic"}, "notes_on_the_results": {"notes": ["With 2% less and more volume (steps of 0.02 in ln V), and the shape and atoms relaxed, in the same magnetic order, the pressure changes by +0.23 and −0.21 GPa, which is a bulk modulus of 11.0 GPa. Each 1% of volume changes a by 0.34% and c by 0.33%.", "The integral of the spin density's size, which is 0.43 μB per atom, changes by −0.03% when squeezed and by +0.03% when stretched, so d ln m/d ln V is 0.02.", "Its elastic constants didn't settle whether the structure is mechanically stable, and these results are for it with its symmetry kept.", "The remaining notes are on the crystal's structure and ground state.", "Only some starts reach its moments, and DFT often gives such a metal moments that the real one lacks, so this one's may not be real.", "In its magnetic order, a distortion shifts atoms by up to 0.06 Å, which is averaged out in the structure that is given."]}, "run_times": {"this_property": ["r²SCAN relaxation in a fixed cell, 6 runs (12 atoms, 128 k-points, spin-polarised): from 2.1 min (1 step) to 5.2 min (3 steps) on 16 vCPUs (AMD EPYC), summing to 22 min."]}}